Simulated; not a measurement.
{"formula": "Cu4O3", "space_group": "I4_1/amd", "property": "formation and cohesive energy", "units": {"formation energy": "eV per atom", "cohesive energy": "eV per atom"}, "notes": ["The measured volume is a single paper's, mostly at room temperature, and other papers' can differ from it by 1 or 2%.", "These energies are for 0 K, without zero-point motion, and without spin–orbit coupling unless their method names it.", "The starting structure is a measured one from the Crystallography Open Database, with 14 atoms in the primitive cell.", "The ground states with a U are in r²SCAN+U (U = 3 eV on Cu).", "Each ground state has the lowest of a few collinear magnetic orders, which needn't be the real crystal's.", "A method without structure_from relaxed the crystal itself. Its time sums all of its runs on this crystal, with any search of magnetic orders. A method with structure_from starts from that ground state, whose runs its time leaves out, and so does one with relaxed_again_from, which then relaxes the crystal by its own method. Runs on elements and free atoms, which many crystals share, are mostly left out too. Machines differ, so like runs' times can differ severalfold. K-points are counted before symmetry."], "notes_on_several_methods": [{"methods": ["LDA", "BLYP", "PBE", "PBEsol", "revPBE", "RPBE", "BEEF-vdW", "optB86b-vdW", "optB88-vdW", "PBE+D3", "rev-vdW-DF2", "revPBE+D3", "rVV10", "vdW-DF-cx", "vdW-DF2", "vdW-DF3-opt2"], "note": "The ground state's runs didn't search the filling of the open d or f shell, so a state of lower energy, perhaps with a gap, may have been missed."}], "calculated": {"the local density approximation": [{"method": "LDA", "program": "our DFT code", "notes": ["Its PAW files were made for PBE, and in tests two programs' LDA formation energies typically differed by 0.01 eV per atom, and by 0.02 in oxides."], "values": {"formation energy": -0.653}, "volume_above_measured_percent": -6.7, "magnetic_order": "ferromagnetic, undecided", "vCPU_hours": 1.1, "longest_run": "Our DFT code, LDA single point (28 atoms, 100 k-points, spin-polarised, light settings): 1.7 min on 4 vCPUs (AMD EPYC)"}], "GGAs": [{"method": "BLYP", "program": "our DFT code", "values": {"formation energy": -0.637}, "volume_above_measured_percent": 6.7, "magnetic_order": "antiferromagnetic", "vCPU_hours": 2.5, "longest_run": "Our DFT code, BLYP single point with band energies (28 atoms, 256 k-points, bands at 123 k-points, spin-polarised): 92 s on 16 vCPUs (AMD EPYC)"}, {"method": "PBE", "program": "VASP 6.6.1", "values": {"formation energy": -0.492}, "volume_above_measured_percent": 2.4, "magnetic_order": "antiferromagnetic"}, {"method": "PBE", "program": "our DFT code", "values": {"formation energy": -0.49}, "volume_above_measured_percent": 2.2, "magnetic_order": "antiferromagnetic", "vCPU_hours": 2.8, "longest_run": "Our DFT code, PBE single point with band energies (28 atoms, 300 k-points, bands at 124 k-points, spin-polarised): 86 s on 16 vCPUs (AMD EPYC)"}, {"method": "PBEsol", "program": "our DFT code", "values": {"formation energy": -0.499}, "volume_above_measured_percent": -3.0, "magnetic_order": "antiferromagnetic", "vCPU_hours": 2.8, "longest_run": "Our DFT code, PBEsol relaxation (28 atoms, 300 k-points, spin-polarised, 4 steps): 1.9 min on 16 vCPUs (Intel Xeon)"}, {"method": "PBEsol", "program": "VASP 6.6.1", "values": {"formation energy": -0.504}, "volume_above_measured_percent": -2.7, "magnetic_order": "antiferromagnetic"}, {"method": "revPBE", "program": "our DFT code", "values": {"formation energy": -0.406}, "volume_above_measured_percent": 5.1, "magnetic_order": "antiferromagnetic", "vCPU_hours": 2.6, "longest_run": "Our DFT code, revPBE single point with band energies (28 atoms, 256 k-points, bands at 123 k-points, spin-polarised): 2.6 min on 16 vCPUs (Intel Xeon)"}, {"method": "RPBE", "program": "our DFT code", "values": {"formation energy": -0.408}, "volume_above_measured_percent": 6.2, "magnetic_order": "antiferromagnetic", "vCPU_hours": 2.8, "longest_run": "Our DFT code, RPBE single point with band energies (28 atoms, 256 k-points, bands at 123 k-points, spin-polarised): 3.2 min on 16 vCPUs (Intel Xeon)"}], "GGAs with dispersion forces": [{"method": "BEEF-vdW", "program": "VASP 6.6.1", "values": {"formation energy": -0.513}, "volume_above_measured_percent": 5.2, "magnetic_order": "antiferromagnetic"}, {"method": "optB86b-vdW", "program": "VASP 6.6.1", "values": {"formation energy": -0.584}, "volume_above_measured_percent": -0.2, "magnetic_order": "antiferromagnetic"}, {"method": "optB88-vdW", "program": "VASP 6.6.1", "values": {"formation energy": -0.662}, "volume_above_measured_percent": 1.3, "magnetic_order": "antiferromagnetic"}, {"method": "PBE+D3", "program": "our DFT code", "values": {"formation energy": -0.422}, "volume_above_measured_percent": -0.9, "magnetic_order": "antiferromagnetic", "vCPU_hours": 3.4, "longest_run": "Our DFT code, PBE+D3 single point with band energies (28 atoms, 300 k-points, bands at 124 k-points, spin-polarised): 2.5 min on 16 vCPUs (Intel Xeon)"}, {"method": "rev-vdW-DF2", "program": "VASP 6.6.1", "values": {"formation energy": -0.589}, "volume_above_measured_percent": 0.3, "magnetic_order": "antiferromagnetic"}, {"method": "revPBE+D3", "program": "our DFT code", "values": {"formation energy": -0.275}, "volume_above_measured_percent": -1.4, "magnetic_order": "antiferromagnetic", "vCPU_hours": 2.3, "longest_run": "Our DFT code, revPBE+D3 single point with band energies (28 atoms, 300 k-points, bands at 139 k-points, spin-polarised): 2.8 min on 16 vCPUs (Intel Xeon)"}, {"method": "rVV10", "program": "VASP 6.6.1", "values": {"formation energy": -0.642}, "volume_above_measured_percent": 3.4, "magnetic_order": "antiferromagnetic"}, {"method": "vdW-DF-cx", "program": "VASP 6.6.1", "values": {"formation energy": -0.527}, "volume_above_measured_percent": -1.6, "magnetic_order": "antiferromagnetic"}, {"method": "vdW-DF2", "program": "VASP 6.6.1", "values": {"formation energy": -0.786}, "volume_above_measured_percent": 10.1, "magnetic_order": "antiferromagnetic"}, {"method": "vdW-DF3-opt2", "program": "VASP 6.6.1", "values": {"formation energy": -0.61}, "volume_above_measured_percent": -0.2, "magnetic_order": "antiferromagnetic"}], "meta-GGAs": [{"method": "LAK", "program": "VASP 6.6.1", "values": {"formation energy": -0.812}, "volume_above_measured_percent": 3.1, "magnetic_order": "antiferromagnetic"}, {"method": "MS2", "program": "VASP 6.6.1", "values": {"formation energy": -0.524}, "volume_above_measured_percent": -2.1, "magnetic_order": "antiferromagnetic"}, {"method": "revTPSS", "program": "VASP 6.6.1", "notes": ["In our tests this functional took one or more elements, which it isn't run on, to energies that seem too low by over 0.1 eV per atom. A compound could do the same."], "values": {"formation energy": -0.387}, "volume_above_measured_percent": -1.8, "magnetic_order": "antiferromagnetic"}, {"method": "r²SCAN", "program": "our DFT code", "values": {"formation energy": -0.647, "cohesive energy": 4.09}, "volume_above_measured_percent": -2.1, "magnetic_order": "antiferromagnetic", "vCPU_hours": 1.7, "longest_run": "Our DFT code, r²SCAN single point (28 atoms, 100 k-points, spin-polarised, light settings): 2.3 min on 4 vCPUs (Intel Xeon Platinum 8488C)"}, {"method": "r²SCAN", "program": "VASP 6.6.1", "values": {"formation energy": -0.652, "cohesive energy": 4.08}, "volume_above_measured_percent": -2.2, "magnetic_order": "antiferromagnetic"}, {"method": "r²SCAN+D3", "program": "our DFT code", "values": {"formation energy": -0.616}, "volume_above_measured_percent": -3.5, "magnetic_order": "antiferromagnetic", "vCPU_hours": 2.0, "longest_run": "Our DFT code, r²SCAN+D3 single point with band energies (28 atoms, 128 k-points, bands at 102 k-points, spin-polarised): 2.3 min on 16 vCPUs (Intel Xeon)"}, {"method": "r²SCAN+D4", "program": "our DFT code", "values": {"formation energy": -0.649}, "volume_above_measured_percent": -3.1, "magnetic_order": "antiferromagnetic", "vCPU_hours": 1.8, "longest_run": "Our DFT code, r²SCAN+D4 single point with band energies (28 atoms, 128 k-points, bands at 102 k-points, spin-polarised): 74 s on 16 vCPUs (AMD EPYC)"}, {"method": "r²SCAN+rVV10", "program": "our DFT code", "values": {"formation energy": -0.662, "cohesive energy": 4.24}, "volume_above_measured_percent": -3.3, "magnetic_order": "antiferromagnetic", "vCPU_hours": 1.8, "longest_run": "Our DFT code, r²SCAN+rVV10 single point with band energies (28 atoms, 128 k-points, bands at 102 k-points, spin-polarised): 59 s on 16 vCPUs (AMD EPYC)"}, {"method": "SCAN", "program": "VASP 6.6.1", "values": {"formation energy": -0.673}, "volume_above_measured_percent": -2.8, "magnetic_order": "antiferromagnetic"}], "functionals with a Hubbard U": [{"method": "r²SCAN+U", "program": "our DFT code", "is_fitted_to_such_measurements": true, "notes": ["The reference energies of O₂, F₂, Cl₂ and each metal with a U, and most values of U, were fitted to measured formation enthalpies, which may have included this crystal's."], "values": {"formation energy": -0.707}, "volume_above_measured_percent": -1.5, "magnetic_order": "antiferromagnetic", "vCPU_hours": 1.7, "longest_run": "Our DFT code, r²SCAN+U search for the lowest filling of the orbitals (28 atoms, 8 k-points, spin-polarised, light settings): 2.6 min on 4 vCPUs (AMD EPYC 7571)"}], "hybrid functionals": [{"method": "B3LYP", "program": "our DFT code", "values": {"formation energy": -0.735}, "volume_above_measured_percent": 2.9, "magnetic_order": "antiferromagnetic", "vCPU_hours": 11, "longest_run": "Our DFT code, B3LYP single point (28 atoms, 32 k-points, spin-polarised): 7.2 min on 32 vCPUs (AMD EPYC)"}, {"method": "HSE06", "program": "our DFT code", "values": {"formation energy": -0.62}, "volume_above_measured_percent": -0.6, "magnetic_order": "antiferromagnetic", "vCPU_hours": 11, "longest_run": "Our DFT code, HSE06 single point (28 atoms, 32 k-points, spin-polarised): 8.3 min on 32 vCPUs (AMD EPYC)"}, {"method": "HSE06+D3", "program": "our DFT code", "values": {"formation energy": -0.52}, "volume_above_measured_percent": -3.8, "magnetic_order": "antiferromagnetic", "vCPU_hours": 7.9, "longest_run": "Our DFT code, HSE06+D3 single point (28 atoms, 32 k-points, spin-polarised): 3.9 min on 32 vCPUs (AMD EPYC)"}, {"method": "HSEsol", "program": "our DFT code", "values": {"formation energy": -0.637}, "volume_above_measured_percent": -4.1, "magnetic_order": "antiferromagnetic", "vCPU_hours": 25, "longest_run": "Our DFT code, HSEsol relaxation (28 atoms, 32 k-points, spin-polarised, 5 steps): 19 min on 32 vCPUs (Intel Xeon)"}, {"method": "PBE0", "program": "our DFT code", "values": {"formation energy": -0.633}, "volume_above_measured_percent": -0.7, "magnetic_order": "antiferromagnetic", "vCPU_hours": 11, "longest_run": "Our DFT code, PBE0 single point (28 atoms, 32 k-points, spin-polarised): 5.8 min on 32 vCPUs (Intel Xeon)"}, {"method": "r²SCAN0", "program": "our DFT code", "values": {"formation energy": -0.794}, "volume_above_measured_percent": -2.8, "magnetic_order": "antiferromagnetic, undecided", "vCPU_hours": 12, "longest_run": "Our DFT code, r²SCAN0 single point (28 atoms, 32 k-points, spin-polarised): 8.4 min on 32 vCPUs (AMD EPYC)"}, {"method": "r²SCANh", "program": "our DFT code", "values": {"formation energy": -0.697}, "volume_above_measured_percent": -2.5, "magnetic_order": "antiferromagnetic", "vCPU_hours": 11, "longest_run": "Our DFT code, r²SCANh single point (28 atoms, 32 k-points, spin-polarised): 5.1 min on 32 vCPUs (Intel Xeon)"}]}, "without_a_value": [{"methods": ["AM05 in VASP"], "why": "It ran, and gave no value of this that we count. Its report says: Elemental O couldn't be calculated in AM05, so there is no formation energy."}, {"methods": ["r²SCAN-L in VASP"], "why": "Our set-up doesn't run it."}, {"methods": ["OFR2 in VASP"], "why": "Our set-up doesn't run it."}], "notes_on_the_results": {"notes_on_several_methods": [{"methods": ["r²SCAN", "r²SCAN+D3", "r²SCAN+D4", "r²SCAN+rVV10"], "note": "r²SCAN binds monovalent Cu in oxides too weakly against divalent Cu and the metal."}]}}